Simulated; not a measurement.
{"formula": "K2ZnGe2O6", "space_group": "C222_1", "property": "second-order optical susceptibility", "method": {"name": "r²SCAN perturbation theory to third order, for the electrons at low frequency with the ions held", "program": "The DFT code for the response for the crystal's structure, with our own scripts for the figures over directions", "known_error": "In our tests on 17 crystals with gaps over 1.5 eV in r²SCAN, a main entry was typically 15% from the one measured with infrared light and at worst 3 times it, in NaNO₂, and small entries were far rougher."}, "notes": ["The response has local fields but no excitons, and keeps r²SCAN's own gap, which is about 3.6 eV on its k-mesh, though a mesh can miss the band edges.", "d is half of χ⁽²⁾, in Voigt's notation with x, y and z along a, b and c. Symmetry, and Kleinman's at low frequency, gives the entries that aren't listed, and all change sign in the inverted crystal.", "A powder's d is Kurtz and Perry's root mean square over orientations, which ignores phase matching. The largest d is a size, without its sign.", "Miller's ratio is the powder's d over the cube of the mean linear susceptibility.", "r²SCAN can make the gap of an oxide of Zn far too narrow and the electrons' response too large, as in our tests it made ZnO's d₃₃ three times what Zu et al. (arXiv:2304.14532) measured.", "The remaining notes are on the crystal's structure and ground state.", "The gap in r²SCAN is typically 20 to 30% too narrow, by our tests."], "values": {"powder_d_pm_per_V": 0.05, "largest_d_with_pump_and_harmonic_polarised_alike_pm_per_V": 0.06, "light_polarised_for_that_d": "at θ = 55° from z and φ = 45° from x", "d_pm_per_V": {"d14": -0.05}, "refractive_indices_for_light_polarised": {"along a": 1.654, "along b": 1.685, "along c": 1.686}, "miller_ratio_pm_per_V": 0.008}, "structure": {"cell": {"a": 6.376, "b": 9.806, "c": 10.825}, "sites": [["K", "8c", 0.111, 0.1739, 0.0764], ["Zn", "4b", 0, 0.7989, 0.25], ["Ge", "8c", 0.1596, 0.4907, 0.8606], ["O", "4a", 0.5057, 0, 0], ["O", "4b", 0, 0.426, 0.25], ["O", "8c", 0.1199, 0.0918, 0.6178], ["O", "8c", 0.2121, 0.3232, 0.8224]], "relaxed_in": "r²SCAN", "starting_structure": "a calculated one from the Materials Project"}, "ground_state": {"method": "r²SCAN", "program": "dft", "energy_above_hull_meV_per_atom": 0, "magnetic_order": "none"}, "notes_on_the_results": {"notes": ["The structure was relaxed with older ones."]}, "run_times": {"this_property": ["r²SCAN DFPT Raman tensors and χ⁽²⁾ with their ground state (22 atoms, 18 k-points, further k-points of its own for the field's response): 3.3 min on 16 vCPUs (Intel Xeon)."]}}